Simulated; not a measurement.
{"formula": "KNaAuBi", "space_group": "P2_1/m", "property": "spin–orbit splittings at the band edges", "method": {"name": "r²SCAN with spin–orbit coupling", "program": "dft", "known_error": "In our tests on 11 semiconductors with no atom heavier than tellurium, r²SCAN's split-off energies were typically 5% under the measured ones (in Carrier and Wei, arXiv:cond-mat/0403409), while its gaps are usually too narrow, and its spin splittings have had only one test against measurement (Sakano et al., arXiv:1205.3005)."}, "notes": ["The bands, and so the gap, were made self-consistent with spin–orbit coupling, with no atom moved.", "The crystal has an inversion, which with time reversal keeps every level twofold, so no band's spins are split.", "Coordinates of k are in the reciprocal axes of the conventional cell.", "The remaining notes are on the crystal's structure and ground state.", "The ground state's two gaps alone don't show whether spin–orbit coupling has inverted the bands.", "Without spin–orbit coupling, the gap in r²SCAN+rVV10 of a compound of Pb, Bi or Po can be far wider than the real one, as it is in PbTe and Bi₂Te₃.", "With spin–orbit coupling a gap in r²SCAN+rVV10 is usually too narrow, unless the bands are inverted, so it needn't be nearer the real one than the gap without."], "caution": "Some of these results are doubtful; see the notes after them.", "structure": {"cell": {"a": 5.945, "b": 5.979, "c": 6.935, "beta": 104.91}, "sites": [["K", "2e", 0.4491, 0.25, 0.8446], ["Na", "2e", 0.8379, 0.25, 0.528], ["Au", "2a", 0, 0, 0], ["Bi", "2e", 0.2646, 0.25, 0.3118]], "relaxed_in": "r²SCAN+rVV10", "starting_structure": "a calculated one from the Open Quantum Materials Database"}, "values": {"r²SCAN_gap_without_the_coupling_eV": 0.78, "r²SCAN_gap_with_the_coupling_eV": 0.51, "valence_top_at": "near k = (0.15, 0, −0.52)", "conduction_bottom_at": "Γ", "valence_spin_splitting_meV": 0, "valence_spin_splitting_coefficient_α_eV_Å": 0, "conduction_spin_splitting_meV": 0, "conduction_spin_splitting_coefficient_α_eV_Å": 0}, "ground_state": {"method": "r²SCAN+rVV10", "program": "dft", "energy_above_hull_meV_per_atom": 0, "magnetic_order": "none"}, "notes_on_the_results": {"notes": ["In so narrow a gap the coupling may have inverted the bands, which this calculation doesn't check.", "Without the coupling, neither edge is a threefold level that lies clear of the other bands, so no split-off energy is given."]}, "run_times": {"this_property": ["r²SCAN single point, 2 runs (8 atoms): 10 s (40 k-points) and 32 s (160 k-points) on 4 vCPUs (Intel Xeon).", "r²SCAN single point with band energies (8 atoms, 96 k-points, bands at 171 k-points): 6 s on 16 vCPUs (AMD EPYC).", "r²SCAN single point with band energies, 2 runs (8 atoms, 96 k-points): 17 s (bands at 20 k-points) and 44 s (bands at 71 k-points) on 4 vCPUs (Intel Xeon).", "r²SCAN+SOC single point with band energies (8 atoms, 60 k-points, with a search for the band edges over many further k-points): 34 s on 16 vCPUs (Intel Xeon).", "Together these used 18 vCPU-minutes."]}}